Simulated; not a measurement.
{"formula": "SrAgP", "space_group": "P6_3/mmc", "property": "core-level binding energy in X-ray photoemission", "of": {"line": "Ag 3d5/2"}, "method": {"name": "HSE06 without the valence electrons' spin–orbit coupling, with a core electron taken out of one atom in a supercell of 54 atoms, and the valence electrons relaxed (ΔSCF)", "program": "dft", "known_error": "In our tests without moments, this calculation in HSE06 put 15 measured lines of elements past Ti too low by 0.4 to 2.8 eV, so only differences between one element's crystals should be set against measurements."}, "notes": ["The hole leaves the supercell charged. The DFT code adds 0.18 eV for its periodic images, with the electrons' permittivity of 8.0 to 12.5 that it gives in r²SCAN.", "Counted from the valence band's top, an energy tells as much of that top as of the atom's charge, and a spectrum that is counted from the Fermi level would lie higher.", "The energies are the calculation's own, with no measured line to set their scale. In the supercell, the DFT code's search for a lower state of the electrons was off. Satellites, vibrations and surfaces are left out."], "structure": {"cell": {"a": 4.407, "c": 8.318}, "sites": [["Sr", "2a", 0, 0, 0], ["Ag", "2c", "1/3", "2/3", 0.25], ["P", "2d", "1/3", "2/3", 0.75]], "relaxed_in": "r²SCAN", "starting_structure": "a measured one from the Crystallography Open Database"}, "values": {"binding_energy_from_the_valence_band_top_eV": 367.15, "counted_from": "the valence band's top"}, "ground_state": {"method": "r²SCAN", "program": "dft", "energy_above_hull_meV_per_atom": 0, "magnetic_order": "none"}, "notes_on_the_results": {"notes": ["The same calculation in plain r²SCAN gives 369.66 eV. Part of that difference is the core's own, and alike in all of the element's crystals.", "The remaining notes are on the crystal's structure and ground state.", "At its size, the gap in r²SCAN is typically 20 to 40% too narrow, by our tests, and can be under half the real one."]}, "run_times": {"this_property": ["HSE06 single point (6 atoms, 54 k-points): 14 s on 16 vCPUs (AMD EPYC).", "r²SCAN DFPT permittivity and Born charges with their ground state (6 atoms, 320 k-points, 600-point non-uniform k-mesh for the field's response in a reduced basis): 1.7 min on 16 vCPUs (AMD EPYC).", "pydefect, image-charge correction: 2 s on 4 vCPUs (AMD EPYC).", "HSE06 ΔSCF core-level binding energy from a ground state and a spin-polarised core-hole run (54 atoms, 6 k-points): 20 min on 32 vCPUs (AMD EPYC).", "r²SCAN single point (6 atoms, 54 k-points): 2 s on 4 vCPUs (AMD EPYC).", "r²SCAN ΔSCF core-level binding energy from a ground state and a spin-polarised core-hole run (54 atoms, 6 k-points): 68 s on 16 vCPUs (AMD EPYC).", "Together these used 11 vCPU-hours."]}}